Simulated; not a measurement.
{"formula": "Ca2RhF8", "space_group": "C2/m", "property": "refractive index and optical absorption", "method": {"name": "r²SCAN by independent particles, moved to HSE06's gap, without excitons, local fields, phonons or spin–orbit coupling", "program": "dft", "known_error": "We have no test on magnets, and in our tests on 54 other crystals with direct gaps over 1.2 eV, it missed the refractive index measured below the gap by 3% on average."}, "notes": ["The onsets share the error of HSE06's gap. In our one test on a magnet of a 4d or 5d metal HSE06's gap was about 2 eV wider than the measured one, and in 44 magnetic insulators of 3d metals it missed by 0.7 eV on average.", "Coordinates of k are in the reciprocal axes of the conventional cell.", "The remaining notes are on the crystal's structure and ground state.", "r²SCAN can choose the wrong magnetic order, or give one to a crystal that really has none."], "caution": "Some of these results are doubtful; see the notes after them.", "structure": {"cell": {"a": 9.57, "b": 7.263, "c": 4.509, "beta": 109.64}, "sites": [["Ca", "4i", 0.3434, 0, 0.6417], ["Rh", "2a", 0, 0, 0], ["F", "4i", 0.1217, 0, 0.7508], ["F", "4i", 0.4092, 0, 0.1916], ["F", "8j", 0.1341, 0.1813, 0.2617]], "relaxed_in": "r²SCAN", "starting_structure": "a calculated one from the Alexandria database"}, "values": {"refractive_index_at_long_wavelengths": 1.63, "electronic_permittivity": 2.66, "refractive_index_at_589_nm": 1.72, "refractive_index_at_589_nm_by_polarisation": {"at 16° from b": 1.58, "at 32° from a": 1.68, "at 12° from c": 1.9}, "birefringence_at_long_wavelengths": 0.135, "birefringence_at_589_nm": 0.315, "abbe_number": null, "onset_of_direct_absorption_at_1_per_μm_eV": 2.28, "onset_above_band_gap_eV": 0.05, "onset_of_direct_absorption_at_10_per_μm_eV": 2.37, "direct_absorption_at_589_nm_per_μm": 0, "efficiency_of_an_ideal_solar_cell_0.5_μm_thick_by_direct_absorption_percent": 6.7}, "ground_state": {"method": "r²SCAN", "program": "dft", "energy_above_hull_meV_per_atom": 0, "magnetic_order": "ferromagnetic", "kind_of_order_is_decided_in_this_method": false}, "notes_on_the_results": {"notes": ["Every transition is moved up by 1.78 eV, which makes the least direct gap 2.28 eV, as in HSE06. The band gap in HSE06 is 2.23 eV, and without phonons nothing is absorbed between the two.", "The transition across r²SCAN's least direct gap, at a point near k = (0.43, 0.5, −0.33), is forbidden or nearly so: its Kane energy 2|p|²/m is under 0.01 eV. No transition at that point up to 3.0 eV higher has a mean Kane energy of 1 eV. But absorption is strong just above that gap, so the transition across the least direct gap doesn't describe the edge.", "Some polarisation reaches 1 per μm at 2.28 eV, and each has done so by 3.83 eV. But they don't all reach it at once until 4.84 eV.", "Up to 9 eV, the mean ε₂, smoothed, has peaks of 0.79 at 2.4 eV, 0.46 at 4.0 eV, 1.0 at 4.8 eV and 0.93 at 5.6 eV.", "The mean index doesn't rise from 656 nm to 486, where it is 1.68 and 1.51, so it has no Abbe number.", "Sunlight (AM1.5G) offers 10.1 mA/cm² above the band gap of 2.23 eV, of which a film 500 nm thick on a mirror, with no reflection at its front, absorbs 3.8. With only the radiative loss of a perfect absorber with that gap, a film's efficiency would be 6.7%. That is as uncertain as the absorption near the edge.", "The shift exceeds the gap that it corrects, so the strength of the absorption near the edge is uncertain. Where that absorption is strong, the index is uncertain too, even at long wavelengths. In a magnet one shift for all transitions is crude, and those within an ion's own shell, which colour many such crystals, are missing. Its magnetic order, with its orbitals, has less symmetry than the given structure, and so adds to any difference between polarisations. Domains, or warmth, would average that part out.", "The remaining notes are on the crystal's structure and ground state.", "The magnetic order is undecided, since the lowest states are too close to rank with confidence.", "A distortion to a lower symmetry strains the crystal by up to 0.7% and shifts atoms by up to 0.04 Å, which is averaged out in the structure that is given.", "Without a U, the gap in r²SCAN of a compound with moments on an open d shell can be several times too narrow.", "The ground state leaves out spin–orbit coupling, which is strong on Rh, and can change or remove the moments, and with them the order and any gap."]}, "run_times": {"this_property": ["HSE06 single point with band energies (11 atoms, 60 k-points, bands at 7 k-points, spin-polarised): 62 s on 16 vCPUs (AMD EPYC).", "r²SCAN single point with independent-particle optics, 2 runs (11 atoms, 280 k-points, spin-polarised): 35 s (1 k-point for the optics, 30 empty bands) and 5.9 min (48 empty bands) on 16 vCPUs (AMD EPYC).", "Together these used 2.0 vCPU-hours."]}}